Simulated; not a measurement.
{"formula": "ErP3O9", "space_group": "Cc", "property": "relaxed structure and formation energy", "method": {"name": "r²SCAN", "program": "our DFT code", "known_error": "On compounds of trivalent lanthanides with 4f in the core in our tests, it missed measured volumes by 1.5% and five formation enthalpies by 0.1 eV per atom on average. Its competing phases and elements may have used any of our builds. Put on one zero, their energies agreed within 0.13 meV per atom in nine of ten, but about one magnetic run in fifty ended in another state."}, "notes": ["A learned potential took the relaxation's first steps, and DFT finished it. No distortion of lower symmetry was looked for, except any that an order of spins or orbitals brings, so the crystal may be unstable against one.", "The hull is built from a list of measured and predicted phases of these elements, in the same method. Most of those were relaxed by a learned potential and then loosely by DFT, which in a few left the potential's cell as it was.", "A label such as P1 counts that element's sites, in the structure's order.", "Er is calculated as trivalent, with its 4f electrons held in the core, so their moment and levels are left out. Its PAW file is pslibrary's, regenerated with an added f projector that was set by agreement with VASP.", "Holding 4f in the core leaves false steps in formation energy from one lanthanide to the next. In our tests against measurement, and relative to La₂O₃, the sesquioxides in plain r²SCAN are bound too weakly by 0.4 eV for each Pr, 0.25 for Nd and 0.1 for Sm, and too strongly by up to 0.1 for Tb to Er and 0.2 for Tm. Gd's and Lu's, with 4f in the valence, are 0.15 and 0.2 too weak on that scale. The steps are smaller in alloys. The energy above the hull mostly cancels these steps. A frozen 4f shell overstates the lanthanides' contraction. In our r²SCAN tests against measured cells, insulators' volumes were typically 2% too large with Pr or Nd and 1 to 2% too small with Dy to Tm, against 0.5% too large with Y, La or Lu.", "The gap in r²SCAN is usually too narrow, but the 4f levels that are left out, above all Pr's and Tb's, can really lie inside a wide gap, and make the real one narrower still."], "structure": {"cell": {"a": 14.116, "b": 6.709, "c": 10.02, "beta": 127.56}, "sites": [["Er", "4a", 0, 0.2335, 0], ["P", "4a", 0.1508, 0.4122, 0.8342], ["P", "4a", 0.2574, 0.0796, 0.7734], ["P", "4a", 0.3485, 0.3949, 0.664], ["O", "4a", 0.065, 0.3204, 0.856], ["O", "4a", 0.1023, 0.4876, 0.1717], ["O", "4a", 0.1361, 0.0094, 0.6298], ["O", "4a", 0.229, 0.4288, 0.479], ["O", "4a", 0.249, 0.2506, 0.8766], ["O", "4a", 0.3196, 0.1838, 0.7021], ["O", "4a", 0.3442, 0.0696, 0.3979], ["O", "4a", 0.3623, 0.453, 0.283], ["O", "4a", 0.4507, 0.3702, 0.6586]], "relaxed_in": "r²SCAN", "before_relaxation": {"source": "a guess, made by putting other elements into another crystal's structure, and relaxing or resizing it with learned potentials", "space_group": "Cc", "cell": {"a": 14.27, "b": 6.76, "c": 10.108, "beta": 127.62}, "sites": [["Er", "4a", 0, 0.2336, 0], ["P", "4a", 0.1497, 0.4106, 0.8343], ["P", "4a", 0.2579, 0.0805, 0.7722], ["P", "4a", 0.3484, 0.397, 0.6624], ["O", "4a", 0.0664, 0.3166, 0.8588], ["O", "4a", 0.099, 0.4867, 0.1722], ["O", "4a", 0.1374, 0.0072, 0.6303], ["O", "4a", 0.2279, 0.4307, 0.4793], ["O", "4a", 0.2481, 0.252, 0.874], ["O", "4a", 0.3197, 0.1861, 0.7013], ["O", "4a", 0.346, 0.0666, 0.3972], ["O", "4a", 0.3646, 0.4507, 0.2824], ["O", "4a", 0.4485, 0.3709, 0.6538]]}}, "values": {"formation_energy_eV_per_atom": -2.737, "energy_above_hull_meV_per_atom": 11, "band_gap_eV": 6.48, "gap_is_direct": false, "least_direct_gap_eV": 6.52, "density_g_per_cm3": 3.57, "volume_Å3_per_atom": 14.46, "magnetic_order_without_4f_moments": "none", "dimensions_of_bonding": 3, "is_polar": true, "nearest_neighbours_Å": {"P–O": 1.48, "Er–O": 2.2}, "neighbours": {"Er": "6 O at 2.20 to 2.23 Å [ErO₆ octahedron, angles 82 to 103°]", "P1, P2 and P3": "4 O at 1.48 to 1.60 Å", "O1, O2, O3, O7, O8 and O9": "1 P at 1.48 to 1.49 Å and 1 Er at 2.20 to 2.23 Å", "O4, O5 and O6": "2 P at 1.58 to 1.60 Å (135 to 145° apart)"}, "lowest_mixture_of_other_formulas": [{"formula": "ErP5O14", "space_group": "C2/c", "share_of_atoms": 0.513, "formation_energy_eV_per_atom": -2.547, "structure_is_from": "the Materials Project"}, {"formula": "Er2P4O13", "space_group": "C222_1", "share_of_atoms": 0.487, "formation_energy_eV_per_atom": -2.925, "structure_is_by_analogy": true}], "energy_above_that_mixture_meV_per_atom": -6}, "notes_on_the_results": {"notes": ["Through its 6 O, Er shares corners with 6 P. Through its 4 O, each P shares corners with 2 Er and 2 P (P–O–P 135 to 145°).", "The formation energy is relative to hcp Er (taken without spin, though weak 5d moments would lower that metal by about 20 meV per atom in r²SCAN with 4f frozen), black P (measured enthalpies usually start from red P or else from white P, which lies higher) and O₂ molecules.", "The crystal lies 11 meV per atom above another structure of this formula, one from the Materials Project in space group P2_1/m. That structure has a formation energy of −2.748 eV per atom and 14.1 Å³ per atom, and is listed with 52 atoms in its primitive cell. On its own mesh of k-points, that structure's gap is 6.6 eV in r²SCAN.", "The relaxed crystal is itself among the listed phases, one built by analogy with a form of DyP₃O₉.", "No moments survive from a start with parallel spins.", "The band gap is indirect, from a point near k = (0.51, 0, −0.67) to Γ. The least direct gap lies at Γ. Here k is in the reciprocal axes of the conventional cell."]}, "run_times": {"relaxation_and_ground_state": ["The learned potential PET-OMat, first guess at the structure, which DFT may not use (26 atoms): 9 s on 4 vCPUs (AMD EPYC).", "Our DFT code, r²SCAN single point, 2 runs (26 atoms): 6 s (30 k-points, spin-polarised) and 40 s (108 k-points) on 16 vCPUs.", "Our DFT code, r²SCAN relaxation (26 atoms, 30 k-points, 8 steps): 35 s on 16 vCPUs (Intel Xeon).", "Our DFT code, r²SCAN single point with band energies, 3 runs (26 atoms, 30 k-points): from 6 s (bands at 11 k-points) to 29 s (bands at 62 k-points) on 16 vCPUs, summing to 42 s.", "Together these used 33 vCPU-minutes."]}}